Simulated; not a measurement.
{"formula": "MgMnV(PO4)2F2", "space_group": "P-1", "property": "relaxed structure and formation energy", "method": {"name": "r²SCAN+U (U = 1.7 eV on Mn and 1 eV on V)", "program": "dft", "known_error": "On oxides and halides with a U in our tests, it missed measured formation enthalpies by 0.03 eV per atom and volumes by 1% on average. Its competing phases and elements may have used one too. Put on one zero, their energies agreed within 0.13 meV per atom in nine of ten, but about one magnetic run in fifty ended in another state."}, "notes": ["A learned potential took the relaxation's first steps, and DFT finished it. No distortion of lower symmetry was looked for, except any that an order of spins or orbitals brings, so the crystal may be unstable against one.", "The hull is built from a list of measured and predicted phases of these elements, in the same method. Most of those were relaxed by a learned potential and then loosely by DFT, which in a few left the potential's cell as it was.", "The energies of the metals with a U, and of O₂, F₂ and Cl₂, each have a shift that is fitted to measured formation enthalpies.", "In our tests on fluorides of Cr and Co, the method favoured the metal's higher valence by about 0.2 eV per metal atom, which bears on the energy above the hull.", "A label such as O1 counts that element's sites, in the structure's order.", "Its gap is called direct or indirect in the zone of the magnetic cell, which is twice as large as the crystal's primitive cell and folds its bands.", "In our tests on oxides, the gap in r²SCAN with a U missed measured ones by 0.5 eV on average, and was about as often too wide as too narrow.", "r²SCAN+U can choose the wrong magnetic order, or give one to a crystal that really has none."], "caution": "Some of these results are doubtful; see the notes after them.", "values": {"formation_energy_eV_per_atom": -2.697, "energy_above_hull_meV_per_atom": 50, "band_gap_eV": 0.45, "gap_is_direct": true, "least_direct_gap_eV": 0.45, "density_g_per_cm3": 3.34, "volume_Å3_per_atom": 11.85, "magnetic_order": "antiferromagnetic", "kind_of_order_is_decided_in_this_method": true, "net_moment_μB_per_formula_unit": 0.0, "dimensions_of_bonding": 3, "is_polar": false, "nearest_neighbours_Å": {"P–O": 1.53, "V–O": 1.85, "V–F": 1.95, "Mg–O": 2.02, "Mn–O": 2.08}, "neighbours": {"Mg": "4 O at 2.02 Å and 2 F at 2.02 Å [MgO₄F₂ octahedron, angles 83 to 97°]", "Mn": "4 O (2 at 2.08 and 2 at 2.10 Å) and 2 F at 2.18 Å [MnO₄F₂ octahedron, angles 78 to 102°]", "V": "4 O (2 at 1.85 and 2 at 1.97 Å) and 2 F at 1.95 Å [VO₄F₂ octahedron, angles 86 to 94°]", "P": "4 O (2 at 1.53, 1 at 1.54 and 1 at 1.57 Å)", "O1 and O2": "1 P at 1.53 to 1.54 Å, 1 Mg at 2.02 Å and 1 Mn at 2.08 to 2.10 Å", "O3 and O4": "1 P at 1.53 to 1.57 Å and 1 V at 1.85 to 1.97 Å (P–O–V 147 to 150°)", "F": "1 V at 1.95 Å, 1 Mg at 2.02 Å and 1 Mn at 2.18 Å"}, "shortest_distances_of_other_pairs_Å": {"Mg–Mn": 2.69, "Mg–V": 3.7, "Mn–V": 3.76}, "lowest_mixture_of_other_formulas": [{"formula": "Mn(VO)2(PO4)2", "space_group": "P2_1/c", "share_of_atoms": 0.333, "formation_energy_eV_per_atom": -2.49, "structure_is_by_analogy": true}, {"formula": "Mn2P2O7", "space_group": "C2/m", "share_of_atoms": 0.244, "formation_energy_eV_per_atom": -2.459}, {"formula": "VP2O7", "space_group": "P-1", "share_of_atoms": 0.222, "formation_energy_eV_per_atom": -2.462, "structure_is_from": "Alexandria"}, {"formula": "MgF2", "space_group": "P4_2/mnm", "share_of_atoms": 0.2, "formation_energy_eV_per_atom": -3.849, "structure_is_from": "the Materials Project"}], "energy_above_that_mixture_meV_per_atom": 50}, "structure": {"cell": {"a": 5.205, "b": 5.374, "c": 7.269, "alpha": 69.09, "beta": 70.59, "gamma": 89.32}, "sites": [["Mg", "1a", 0, 0, 0], ["Mn", "1c", 0, 0.5, 0], ["V", "1f", 0.5, 0, 0.5], ["P", "2i", 0.389, 0.6331, 0.2519], ["O", "2i", 0.1764, 0.6901, 0.1443], ["O", "2i", 0.318, 0.2816, 0.9099], ["O", "2i", 0.3466, 0.3351, 0.3884], ["O", "2i", 0.346, 0.8175, 0.3823], ["F", "2i", 0.1693, 0.8909, 0.7505]], "relaxed_in": "r²SCAN+U (U = 1.7 eV on Mn and 1 eV on V)", "before_relaxation": {"source": "a calculated one from the Materials Project", "space_group": "P-1", "cell": {"a": 5.275, "b": 5.449, "c": 7.364, "alpha": 69.04, "beta": 71.28, "gamma": 89.95}, "sites": [["Mg", "1a", 0, 0, 0], ["Mn", "1c", 0, 0.5, 0], ["V", "1f", 0.5, 0, 0.5], ["P", "2i", 0.3938, 0.6281, 0.2493], ["O", "2i", 0.1845, 0.6949, 0.1396], ["O", "2i", 0.3143, 0.2856, 0.907], ["O", "2i", 0.3456, 0.3277, 0.3762], ["O", "2i", 0.353, 0.8, 0.3871], ["F", "2i", 0.1673, 0.8923, 0.7489]]}}, "notes_on_the_results": {"notes": ["Through its 4 O and 2 F, Mg shares faces with 2 Mn, and corners with 2 V and 4 P. Through its 4 O and 2 F, Mn shares faces with 2 Mg, and corners with 2 V and 4 P. Through its 4 O and 2 F, V shares corners with 2 Mg, 2 Mn and 4 P. Through its 4 O, P shares corners with 2 Mg, 2 Mn and 2 V.", "The formation energy is relative to hcp Mg, Mn's fitted energy, V's fitted energy, black P (measured enthalpies usually start from red P or else from white P, which lies higher), O₂'s fitted energy and F₂'s fitted energy.", "Another structure of this formula, one from the Materials Project in space group P1, lies 15 meV per atom above the crystal.", "Occupations of the d shells' natural orbitals, out of 1 for each spin, with U = 1.7 eV on Mn and 1 eV on V: Mn, majority 1.00 × 3, 0.99, 0.96 and minority 0.11, 0.07, 0.03 × 2, 0.02; V, majority 0.99, 0.34, 0.28, 0.25, 0.21 and minority 0.29, 0.23, 0.18, 0.16, 0.10.", "The electrons with a U may settle in several states, and this is the lowest that a search found in this cell."]}, "run_times": {"relaxation_and_ground_state": ["The learned potential PET-OMat, first guess at the structure, which DFT may not use (15 atoms): 10 s on 4 vCPUs (AMD EPYC).", "r²SCAN+U single point, 2 runs (15 atoms, spin-polarised): 3 s (54 k-points) and 4 s (240 k-points) on one H100 GPU.", "r²SCAN+U single point, 5 runs (spin-polarised): from 21 s (15 atoms, 54 k-points) to 64 s (15 atoms, 288 k-points) on 4 vCPUs, summing to 3.0 min.", "r²SCAN+U single point, 22 runs (spin-polarised): from 8 s (15 atoms, 120 k-points, light settings) to 44 s (60 atoms, 28 k-points, light settings) on 16 vCPUs (AMD EPYC), summing to 7.7 min.", "r²SCAN+U search for the lowest filling of the orbitals, 2 runs (spin-polarised, light settings): 12 s (30 atoms, 8 k-points) and 40 s (15 atoms, 18 k-points) on 4 vCPUs.", "r²SCAN+U relaxation, 2 runs (15 atoms, 120 k-points, spin-polarised, 7 steps): 75 to 79 s each on 4 vCPUs.", "r²SCAN+U single point with band energies (30 atoms, 120 k-points, bands at 224 k-points, spin-polarised): 3.6 min on 16 vCPUs (Intel Xeon).", "r²SCAN+U single point with band energies (30 atoms, 120 k-points, bands at 74 k-points, spin-polarised): 4 s on one H100 GPU.", "r²SCAN+U single point with band energies (30 atoms, 120 k-points, bands at 15 k-points, spin-polarised): 85 s on 4 vCPUs (Intel Xeon 6975P-C).", "Together these used 3.5 vCPU-hours and 12 s of an H100."]}}